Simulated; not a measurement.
{"title": "Cl• breaking the Sn–Si back bond of (*Si)₂(*SiCl)SnCl, from the Sn side, on Si(100)-(2×1), with one Cl on each dimer atom", "sort": "a radical's attack on a back bond", "process": "chemical etching, by neutral molecules or atoms in a vacuum, with no ions, light or solvent", "equation": "(*Si)₂(*SiCl)SnCl + Cl(g) → Sn49–Cl81–Si48, with the radical bridging the two atoms whose bond has parted, but nearer Si48 (2.13 Å) than Sn49 (2.80 Å), so that this is nearly the product of an attack on the bond's other end", "notation": "A star marks an atom that is bound to the rest of the solid, a dot a dangling bond, and (g) one molecule or atom in the gas.", "surface": "Si(100)-(2×1), with one Cl on each dimer atom. Sn took the place of the reacting Si atom.", "molecules": ["Cl, chlorine atom"], "series": [{"series": "A radical breaks one of a surface atom's bonds (the etchant: Cl; the surface: Si(100)-(2×1), with one Cl on each dimer atom; the site: 1; the atom's end groups: Cl; the atom's bonds to the solid: 3; the atom that the radical attacks: the reacting one; the reacting element: Sn; the kind of bond: one to the solid)", "what_changes": "the bond", "here": "to *Si (a back bond)"}, {"series": "A radical breaks one of a surface atom's bonds (the etchant: Cl; the surface: Si(100)-(2×1), with one Cl on each dimer atom; the site: 1; the bond: to *Si (a back bond); the atom's end groups: Cl; the atom's bonds to the solid: 3; the atom that the radical attacks: the reacting one)", "what_changes": "the reacting element", "here": "Sn"}, {"series": "A radical breaks one of a surface atom's bonds (the etchant: Cl; the surface: Si(100)-(2×1), with one Cl on each dimer atom; the site: 1; the atom's end groups at first: Cl; the atom that the radical attacks: the reacting one; the reacting element: Sn; the kind of bond: one to the solid; the earlier steps' gas: Cl₂)", "what_changes": "the number of earlier steps on that atom, and where an atom has unlike bonds the one that breaks", "here": "0, (*Si)₂(*SiCl)SnCl, bond to *Si (a back bond)"}, {"series": "A radical breaks one of a surface atom's bonds (the etchant: X; the surface: Si(100)-(2×1), with one X on each dimer atom; the site: 1; the bond: to *Si (a back bond); the atom's end groups: X; the atom's bonds to the solid: 3; the atom that the radical attacks: the reacting one; the reacting element: Sn)", "what_changes": "the halogen X", "here": "Cl"}], "method": {"slab": "The slab was cut from the bulk crystal, with 7 atomic layers and an H-capped back. The lowest 2 layers and their H are held. For this record DFT relaxed all but the 32 held atoms of the slab's 80 (SnSi₅₅H₁₆Cl₈), in a periodic cell of 10.87 by 10.87 Å at 90° (1.18 nm²) that is 27.5 Å high.", "dft": "Plane-wave PAW DFT, with a cutoff of 510 eV (around which the plane waves fade out), a 2×2 mesh of k-points shifted from Γ by 0.5 and 0.5 of a step, Gaussian smearing of 0.01 eV and a dipole correction. Each gas is one molecule in a box, at the same cutoff. Structures were converged on r²SCAN+rVV10's own forces, to 0.03 eV/Å unless a doubt says otherwise, by our optimiser, in which a learned potential only chooses the next point. Each energy is then a single point with a search for lower electronic states, magnetic ones included. The values in HSE06-D3(BJ), rev-vdW-DF2 and RPBE are such single points on r²SCAN+rVV10's structures, and not those methods' own minima or saddles. RPBE has no dispersion term, so can put a state that dispersion binds, as it does a large adsorbed molecule, far too high.", "search": "Paths were searched with the potential PET-MAD (PET-MAD-S 1.6, learned from r²SCAN without spin), with D3(BJ) added. From 2 choices of reacting atoms it relaxed 99 poses with the bonds half made, tried to climb from 8 of them to saddles, and drove the bonds from 26 other starts, and found 24 paths, repeats included. One of the lowest paths was then tried in DFT. Each saddle has a negative curvature in DFT, and was followed down on both sides. A lower path, or another reaction altogether, may exist. Any barrier between the gas and the path's start wasn't searched for in DFT. Beside those counts, a second search from 25 new starts, with another learned potential, offered DFT no further path. Paths that begin after some other reaction were refused. That was so for 2 of the first search's tries, so another reaction may come first. The lowest product was also sought by a second search, from new starts. Products with no other broken bond were also sought from every side of the bond. In a further try DFT led the etchant to the bond along 5 open lines, which PET-MAD had helped to choose. On a line, one of the etchant's atoms was held near points 0.2 Å apart while the rest relaxed roughly, and was then let go. Saddles were sought freely from the humps of any line that ended as asked. Of 5 starts, 5 gave the step's new bonds with no other change, and none took the etchant to another atom or bond. On 1 line of the former, the saddle that was found led elsewhere. That gave no whole path that could be used.", "zero_point_terms": "They are harmonic, from the vibrations of 9 atoms at and around the reacting bonds, with all the others held.", "warnings": "The optimiser's points go through the program's interface for dynamics, which can warn of a trajectory's energy whenever the search jumps to an unrelated structure. A real change of electronic state at a given structure shows against its single point, and is then listed as a doubt."}, "known_errors": ["For five abstractions of H from silanes and germane by H or Br atoms in the gas, whose measured activation energies are 0.03 to 0.22 eV, r²SCAN+rVV10 and HSE06-D3(BJ) gave no barrier, and CCSD(T) on r²SCAN+rVV10's paths was 67% too low, so all missed our mark. The highest step of one atom's removal didn't predict the measured activation energies of eight whole etches of Si and SiO₂, and missed our mark. Three of those, all by halogens or their atoms, had a stage for which no path to a stable product was found, and the other five were off by 0.8 eV on average (about 80%).", "In a random 44 steps with a whole barrier, a harder search from another seed moved that by a mean 0.04 eV (3%), and lowered no highest saddle by over 0.05 eV, but in two it found only a barrier 0.3 or 0.5 eV (5 or 48%) higher. Of eight with a partial or stray path, it lowered one by 1.05 eV (75% of those barriers' mean). Of 11 with no barrier, it gave a saddle in one. ", "Energies are electronic ones, extrapolated to no smearing, with no zero-point, thermal or entropy terms and no spin–orbit coupling. They hold for this slab and coverage, and the slab's size wasn't varied for this case."], "doubts": ["Semilocal DFT spreads an unpaired electron too widely, which usually lowers a radical's barriers, and can remove them.", "Spin–orbit coupling is left out. It lowers a free halogen atom more than a bound one, so energies from the gas are too low, slightly for Cl and most for I.", "Some of these results are doubtful; see the notes after them."], "reacting_bonds": {"mechanism_searched": "The radical binds to the reacting Sn atom, and the bond parts. An attack on the bond's other atom is another step.", "site_and_mechanism": "directly", "bonds_to_form": ["Sn49–Cl81"], "bonds_to_break": ["Sn49–Si48"]}, "outcome": "Three saddles were found on the path. The etchant first binds elsewhere (Si45–Cl81), so the path includes its moves there and back.", "values": [{"quantity": "barrier, on a path where the etchant first binds elsewhere", "definition": "The energy of saddle 3 less that of intermediate 2. It's the path's largest rise from a minimum to a later saddle. Each method takes its own largest such value, among the sound states that it calculated, so in RPBE it's from the path's start to saddle 1. Another of the path's saddles or minima, which is less sure or has reacted further, would give 0.54 eV in HSE06-D3(BJ).", "eV": {"r²SCAN+rVV10": 0.42, "HSE06-D3(BJ)": 0.4, "rev-vdW-DF2": 0.31, "RPBE": 0.32}, "agreement": "The slab's 3 methods with dispersion span 0.11 eV, or 26% of r²SCAN+rVV10's value.", "zero_point_term_to_add_eV": {"r²SCAN+rVV10": -0.01}}, {"quantity": "saddle's energy from the gas, on a path where the etchant first binds elsewhere", "definition": "The energy of saddle 1 less that of the reactants apart. It's negative where the saddle lies below the gas's level.", "eV": {"r²SCAN+rVV10": -0.26, "HSE06-D3(BJ)": -0.17, "rev-vdW-DF2": -0.36, "RPBE": 0.15}, "agreement": "The slab's 3 methods with dispersion agree on the sign, and span 0.19 eV, or 73% of r²SCAN+rVV10's value. RPBE, without dispersion, has the opposite sign to r²SCAN+rVV10.", "zero_point_term_to_add_eV": {"r²SCAN+rVV10": 0.01}}, {"quantity": "reverse barrier, on a path where the etchant first binds elsewhere", "definition": "The energy of saddle 1 less that of intermediate 2. It's the largest such rise on the way back from the path's end. Another of the path's saddles or minima, which is less sure or has reacted further, would give 1.34 eV in HSE06-D3(BJ).", "eV": {"r²SCAN+rVV10": 1.32, "HSE06-D3(BJ)": 1.21, "rev-vdW-DF2": 1.25, "RPBE": 1.02}, "agreement": "The slab's 3 methods with dispersion span 0.11 eV, or 8% of r²SCAN+rVV10's value.", "zero_point_term_to_add_eV": {"r²SCAN+rVV10": 0.0}}, {"quantity": "largest rise, on a path where the etchant first binds elsewhere", "definition": "Each method's own largest rise from one state to a later one, between the reactants and the products, among the states that it calculated. In r²SCAN+rVV10 it's from intermediate 2 to saddle 3.", "eV": {"r²SCAN+rVV10": 0.42, "HSE06-D3(BJ)": 0.54, "rev-vdW-DF2": 0.31, "RPBE": 0.32}, "agreement": "The slab's 3 methods with dispersion span 0.23 eV, or 55% of r²SCAN+rVV10's value.", "zero_point_term_to_add_eV": {"r²SCAN+rVV10": -0.01}}, {"quantity": "adsorption energy", "definition": "The energy of the path's start less that of the reactants apart. It's negative where the gas binds, before it reacts. Only places near the reacting sites were searched.", "eV": {"r²SCAN+rVV10": -0.37, "HSE06-D3(BJ)": -0.28, "rev-vdW-DF2": -0.48, "RPBE": -0.17}, "agreement": "The slab's 3 methods with dispersion agree on the sign, and span 0.20 eV, or 54% of r²SCAN+rVV10's value. RPBE, without dispersion, has the same sign as r²SCAN+rVV10.", "zero_point_term_to_add_eV": {"r²SCAN+rVV10": 0.01}}, {"quantity": "reaction energy", "definition": "The energy of the path's end less that of the reactants apart. It's negative where the step releases energy. The product is the minimum in which this path ends, and may not be the lowest.", "eV": {"r²SCAN+rVV10": -1.29, "HSE06-D3(BJ)": -1.13, "rev-vdW-DF2": -1.42, "RPBE": -0.75}, "agreement": "The slab's 3 methods with dispersion agree on the sign, and span 0.29 eV, or 22% of r²SCAN+rVV10's value. RPBE, without dispersion, has the same sign as r²SCAN+rVV10.", "zero_point_term_to_add_eV": {"r²SCAN+rVV10": 0.02}}], "notes": ["A separate search over sites and conformers found no product of this equation alone that lies more than 0.05 eV below this path's.", "HSE06-D3(BJ)'s values are less sure, since the program warned of intermediate 1 (dispersion reference change)."], "states": {"about": "All of these are r²SCAN+rVV10's, unless a key names another method. An atom's number is its place in the cell, and a bonded neighbour is any atom within about 1.3 times the sum of the covalent radii, which at a saddle can be a mere contact. Energies count from the surface before the step, with any arriving gas far away. An imaginary wavenumber is from DFT's curvature along a direction that the optimiser's model gave, so its size is a lower limit. Bader's charges are left out where their basins were doubtful, and on a slab with covalent bonds between like atoms, where their signs can mislead. Löwdin's are on another scale, and are too positive by the electrons that their orbitals miss, as their mean shows. Atoms' moments are Hirshfeld's. A slab's gap and edges are those of the whole thin slab at its k-points, surface states and underside included, so they aren't the material's own. Those points omit Γ, so they can overstate even the slab's gap, and serve only to compare states. The dipole is the whole cell's, and is positive where its positive end is on top.", "in_order": [{"state": "the surface before the step", "is": "a minimum", "lengths_Å": {"Sn49–Si48": 2.57}, "bonded_neighbours_Å": {"Si48": "Si56 2.33, Si36 2.36, Si33 2.36, Sn49 2.57", "Sn49": "Cl73 2.34, Si48 2.57, Si41 2.57, Si52 2.63"}, "loewdin_charges_e": {"Si48": -0.06, "Sn49": 0.51, "mean of all atoms": 0.04}, "gap_eV": {"r²SCAN+rVV10": 1.47, "HSE06-D3(BJ)": 1.91}, "band_edges_from_the_vacuum_eV": {"r²SCAN+rVV10": {"highest_filled": -6.25, "lowest_empty": -4.78}, "HSE06-D3(BJ)": {"highest_filled": -6.57, "lowest_empty": -4.66}}, "dipole_e_Å": -0.74}, {"state": "the arriving gas", "is": "an atom of Cl", "bonded_neighbours_Å": {"Cl81": "none"}, "loewdin_charges_e": {"Cl81": 0.01, "mean of all atoms": 0.01}, "moments_muB": {"molecule": 1.0, "Cl81": 1.0}}, {"state": "the path's start", "is": "a minimum", "energy_eV": -0.37, "lengths_Å": {"Sn49–Cl81": 4.63, "Sn49–Si48": 2.57}, "bonded_neighbours_Å": {"Si48": "Si56 2.33, Si36 2.36, Si33 2.36, Sn49 2.57", "Sn49": "Cl73 2.37, Si48 2.57, Si41 2.57, Si52 2.63", "Cl81": "none"}, "loewdin_charges_e": {"Si48": -0.05, "Sn49": 0.48, "Cl81": -0.19, "mean of all atoms": 0.04}, "moments_muB": {"cell": 1.0, "Cl81": 0.74, "Cl73": 0.18}, "gap_eV": {"r²SCAN+rVV10": 0.5, "HSE06-D3(BJ)": 1.11}, "dipole_e_Å": -1.02}, {"state": "saddle 1", "is": "a saddle", "energy_eV": -0.26, "lengths_Å": {"Sn49–Cl81": 3.96, "Sn49–Si48": 2.57}, "angles_deg": {"Si48–Sn49–Cl81": 82}, "imaginary_wavenumber_per_cm": 43, "bonded_neighbours_Å": {"Si48": "Si56 2.35, Si33 2.37, Si36 2.38, Sn49 2.57", "Sn49": "Cl73 2.38, Si41 2.56, Si48 2.57, Si52 2.62", "Cl81": "none"}, "loewdin_charges_e": {"Si48": -0.04, "Sn49": 0.49, "Cl81": -0.23, "mean of all atoms": 0.04}, "moments_muB": {"cell": 1.0, "Cl81": 0.69, "Cl73": 0.24}, "gap_eV": {"r²SCAN+rVV10": 0.63, "HSE06-D3(BJ)": 1.3}, "dipole_e_Å": -0.89}, {"state": "intermediate 1", "is": "a minimum", "energy_eV": -1.55, "lengths_Å": {"Sn49–Cl81": 3.55, "Sn49–Si48": 2.57}, "bonded_neighbours_Å": {"Si48": "Si56 2.34, Si36 2.36, Si33 2.38, Sn49 2.57", "Sn49": "Cl73 2.34, Si48 2.57, Si41 2.57, Si52 2.62", "Cl81": "Si45 2.13"}, "loewdin_charges_e": {"Si48": -0.02, "Sn49": 0.52, "Cl81": -0.21, "mean of all atoms": 0.04}, "moments_muB": {"cell": 1.0, "Si38": 0.38}, "gap_eV": {"r²SCAN+rVV10": 0.51, "HSE06-D3(BJ)": 0.87}, "dipole_e_Å": -0.83, "other_bonds_since_the_reactants": "Si45–Cl81 formed, and Si38–Si45 parted"}, {"state": "saddle 2", "is": "a saddle", "energy_eV": -1.37, "lengths_Å": {"Sn49–Cl81": 3.35, "Sn49–Si48": 2.61}, "angles_deg": {"Si48–Sn49–Cl81": 50}, "imaginary_wavenumber_per_cm": 60, "bonded_neighbours_Å": {"Si48": "Si33 2.36, Si56 2.36, Si36 2.43, Cl81 2.61, Sn49 2.61", "Sn49": "Cl73 2.33, Si41 2.61, Si52 2.61, Si48 2.61", "Cl81": "Si48 2.61, Si45 2.62"}, "loewdin_charges_e": {"Si48": 0.09, "Sn49": 0.56, "Cl81": -0.37, "mean of all atoms": 0.04}, "gap_eV": {"r²SCAN+rVV10": 0.0, "HSE06-D3(BJ)": 0.0}, "dipole_e_Å": -0.82, "other_bonds_since_the_reactants": "Si45–Cl81 formed"}, {"state": "intermediate 2", "is": "a minimum", "energy_eV": -1.58, "lengths_Å": {"Sn49–Cl81": 2.45, "Sn49–Si48": 2.84}, "bonded_neighbours_Å": {"Si48": "Si56 2.34, Si36 2.34, Si33 2.36, Sn49 2.84", "Sn49": "Cl73 2.37, Cl81 2.45, Si41 2.59, Si52 2.69, Si48 2.84", "Cl81": "Sn49 2.45"}, "loewdin_charges_e": {"Si48": 0.04, "Sn49": 0.66, "Cl81": -0.3, "mean of all atoms": 0.04}, "moments_muB": {"cell": 1.0, "Si48": 0.28, "Cl81": 0.13}, "gap_eV": {"r²SCAN+rVV10": 0.43, "HSE06-D3(BJ)": 0.75}, "dipole_e_Å": -0.83}, {"state": "saddle 3", "is": "a saddle", "energy_eV": -1.16, "lengths_Å": {"Sn49–Cl81": 2.6, "Sn49–Si48": 3.54}, "angles_deg": {"Si48–Sn49–Cl81": 40}, "imaginary_wavenumber_per_cm": 116, "bonded_neighbours_Å": {"Si48": "Cl81 2.27, Si56 2.35, Si33 2.35, Si36 2.37", "Sn49": "Cl73 2.35, Cl81 2.60, Si52 2.61, Si41 2.63", "Cl81": "Si48 2.27, Sn49 2.60"}, "loewdin_charges_e": {"Si48": 0.19, "Sn49": 0.64, "Cl81": -0.15, "mean of all atoms": 0.04}, "moments_muB": {"cell": 1.0, "Sn49": 0.15, "Si48": 0.15}, "gap_eV": {"r²SCAN+rVV10": 0.32, "HSE06-D3(BJ)": 0.52}, "dipole_e_Å": -0.73}, {"state": "the path's end", "is": "a minimum", "energy_eV": -1.29, "lengths_Å": {"Sn49–Cl81": 2.8, "Sn49–Si48": 4.05}, "bonded_neighbours_Å": {"Si48": "Cl81 2.13, Si33 2.34, Si56 2.35, Si36 2.37", "Sn49": "Cl73 2.37, Cl81 2.80, Si52 2.63, Si41 2.72", "Cl81": "Si48 2.13, Sn49 2.80"}, "loewdin_charges_e": {"Si48": 0.29, "Sn49": 0.57, "Cl81": -0.14, "mean of all atoms": 0.04}, "moments_muB": {"cell": 1.0, "Sn49": 0.27, "Si41": 0.16}, "gap_eV": {"r²SCAN+rVV10": 0.56, "HSE06-D3(BJ)": 0.83}, "dipole_e_Å": -0.78, "other_bonds_since_the_reactants": "Si48–Cl81 formed"}]}, "structures": {"about": "Positions in Å of the reacting groups and the atoms that hold them, with the vacuum along +z. The minima and saddles are r²SCAN+rVV10's. The slab is periodic in its plane, so two bonded atoms may be printed a cell apart.", "the path's start": "Si33 -0.02 5.43 12.45; Si36 2.72 2.73 12.28; Si41 4.19 6.84 13.72; Si45 -1.43 6.86 13.71; Si48 1.31 3.96 13.72; Sn49 3.22 4.92 15.14; Si52 5.08 3.07 15.01; Si56 0.46 2.16 14.95; Cl73 2.87 5.50 17.41; Cl81 0.68 5.43 18.98", "saddle 1": "Si33 -0.02 5.43 12.50; Si36 2.70 2.74 12.31; Si41 4.20 6.84 13.70; Si45 -1.42 6.87 13.77; Si48 1.29 3.95 13.80; Sn49 3.26 4.93 15.14; Si52 5.09 3.06 15.00; Si56 0.46 2.09 14.96; Cl73 3.06 5.50 17.44; Cl81 0.44 5.36 17.88", "saddle 2": "Si33 -0.03 5.44 12.48; Si36 2.66 2.77 12.33; Si41 4.17 6.83 13.69; Si45 -1.35 6.79 13.91; Si48 1.24 4.02 13.86; Sn49 3.30 4.90 15.21; Si52 5.11 3.04 15.00; Si56 0.51 2.10 15.02; Cl73 3.09 5.44 17.47; Cl81 0.02 5.43 15.69", "saddle 3": "Si33 -0.05 5.42 12.42; Si36 2.74 2.80 12.33; Si41 4.20 6.82 13.72; Si45 -1.43 6.85 13.71; Si48 1.25 3.99 13.74; Sn49 3.93 5.16 15.75; Si52 5.14 2.95 15.03; Si56 0.47 2.14 14.95; Cl73 3.65 5.29 18.08; Cl81 1.35 5.36 15.55", "the path's end": "Si33 -0.09 5.41 12.37; Si36 2.76 2.81 12.34; Si41 4.20 6.78 13.78; Si45 -1.44 6.83 13.68; Si48 1.17 3.94 13.69; Sn49 4.24 5.21 16.00; Si52 5.17 2.93 15.06; Si56 0.43 2.09 14.94; Cl73 3.28 5.15 18.16; Cl81 1.53 5.26 15.32"}, "notes_on_the_results": {"doubts": ["By intermediate 1, Si38–Si45 parted too. The equation doesn't show that, and the energies include it.", "One of the potential's lowest adsorbed complexes reacted as DFT relaxed it, by this step or another, so there may be a way with no barrier.", "In saddle 2 the total moment doesn't fit the number of electrons, since levels are partly filled over the k-points. That is no true spin state of one reacting site.", "At saddle 1 none of the step's own bonds is clearly forming or breaking: each is either well beyond a bond's length or little changed by the unstable mode, in which Cl81 moves most. So it's either a very loose saddle or that of another motion on the way, such as a group's turning. Values that rest on it are this path's, and a better path may lie lower."]}, "run_times": ["r²SCAN+rVV10 relaxation, with the learned potential PET-MAD choosing the steps, 7 runs (80 to 81 atoms): 47 to 1,519 s each on 16 vCPUs (AMD EPYC, Intel Xeon).", "r²SCAN+rVV10 single point, with a search for lower electronic states, 14 runs (80 to 81 atoms): 103 to 397 s each on 16 vCPUs (AMD EPYC, AMD EPYC 9755, Intel Xeon, Intel Xeon 6975P-C, Intel Xeon Platinum 8488C).", "search for the step's paths with the learned potential PET-MAD and D3(BJ) (81 atoms): 2,004 s on 16 vCPUs (AMD EPYC).", "starts for a second search with the learned potential PET-MAD and D3(BJ) (81 atoms): 74 s on 8 vCPUs (Intel Xeon).", "searches for saddles and their ends with a learned potential, and not DFT (81 atoms): 72 s on one shared H100.", "r²SCAN+rVV10 relaxation of a molecule in the DFT code, with the learned potential PET-MAD choosing the steps (1 atoms): 75 s on 8 vCPUs (AMD EPYC).", "r²SCAN+rVV10 single point of a molecule in the DFT code, with a search for lower electronic states (1 atoms): 127 s on 8 vCPUs (AMD EPYC).", "r²SCAN+rVV10 search for saddles and their ends in the DFT code, with the learned potential PET-MAD choosing the steps, 2 runs (81 atoms): 2,422 to 8,975 s each on 16 vCPUs (Intel Xeon).", "search for the lowest product with the learned potential PET-MAD and D3(BJ) (81 atoms): 171 s on 16 vCPUs (AMD EPYC).", "first guesses at the step's saddles with the learned potential PET-MAD and D3(BJ) (81 atoms): 135 s on 16 vCPUs (AMD EPYC).", "relaxations with a learned potential, and not DFT (81 atoms): 21 s on one shared H100.", "checks of the proposed structures with the learned potential PET-MAD and D3(BJ) (81 atoms): 14 s on 8 vCPUs (Intel Xeon).", "rev-vdW-DF2 single point of a molecule in the DFT code, with a search for lower electronic states (1 atoms): 102 s on 8 vCPUs (AMD EPYC).", "RPBE single point of a molecule in the DFT code, with a search for lower electronic states (1 atoms): 35 s on 8 vCPUs (AMD EPYC).", "HSE06-D3(BJ) single point of a molecule in the DFT code, with a search for lower electronic states (1 atoms): 33 s on 8 vCPUs (AMD EPYC).", "rev-vdW-DF2 single point, with a search for lower electronic states (80 atoms): 61 s on 16 vCPUs (AMD EPYC).", "RPBE single point, with a search for lower electronic states (80 atoms): 50 s on 16 vCPUs (Intel Xeon).", "HSE06-D3(BJ) single point, with a search for lower electronic states (80 atoms): 15 s on one H100.", "rev-vdW-DF2 single points on 7 structures in the DFT code, with a search for lower electronic states (81 atoms): 804 s on 16 vCPUs (AMD EPYC).", "RPBE single points on 7 structures in the DFT code, with a search for lower electronic states (81 atoms): 421 s on 16 vCPUs (AMD EPYC).", "HSE06-D3(BJ) single points on 7 structures in the DFT code, with a search for lower electronic states (81 atoms): 108 s on one H100.", "r²SCAN+rVV10 force constants by finite differences in the DFT code, 8 runs (80 to 81 atoms): 437 to 1,766 s each on 16 vCPUs (AMD EPYC, AMD EPYC 9755).", "r²SCAN+rVV10 force constants by finite differences in the DFT code (1 atoms): 80 s on 8 vCPUs (AMD EPYC).", "search for open lines to the bond with the learned potential PET-MAD and D3(BJ) (81 atoms): 489 s on 16 vCPUs (Intel Xeon).", "r²SCAN+rVV10 search for a direct attack in the DFT code, with the learned potential PET-MAD choosing the steps, 5 runs (81 atoms): 763 to 4,407 s each on 16 vCPUs (AMD EPYC, Intel Xeon).", "search for an intact product with the learned potential PET-MAD and D3(BJ) (81 atoms): 291 s on 16 vCPUs (Intel Xeon)."]}